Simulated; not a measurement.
{"material": "amorphous SiO₂/largely crystalline HfO₂ with an oxide layer of 50% La and 50% Pr", "family": "dipole layers between amorphous silica and largely crystalline hafnia", "design": {"dopant": "Pr", "codopant": "La", "share": 50}, "added_cations_1e14_per_cm2": {"La": 3.63, "Pr": 3.63}, "method": "Learned potentials made this structure. NEP89 quenched the two films, and PET-MAD relaxed them, and then, with every mass set to 25 u, melted the middle of the stack at 5000 K, held it at 3200 K for 4.5 ps, cooled it to 1400 K in 9 ps and then to 100 K, and relaxed it. r²SCAN in our DFT code at 500 eV (PAW, Γ point, dipole correction) then relaxed it for up to 12 steps, towards 0.12 eV/Å. Atoms tagged 0 stayed where the potentials put them, and those tagged 2 moved as one body. The undoped stacks' and crystalline oxides' values were calculated beforehand in our DFT code, with the same PAW files. A threshold shift is the vacuum step of a blank, which is the same stack with a layer of HfO₂, less this stack's. The learned potential is poor for open 4f shells, so it melted La in place of Pr, and only the DFT relaxation tells the two apart. There Pr is trivalent, with its 4f electrons held in the core, so their levels are left out of the gap.", "check_against_measurements": "This method missed its check: for six elements, differences between mean shifts were 0.32 V off, where 0.25 was allowed and predicting no change gives 0.44. That supports a large change's direction, and not its size. The other quantities are unchecked. No measured shift was compared for Pr.", "limits": "There is no silicon channel, gate metal or fixed charge, and the layer was put at the interface by hand. The potentials have no explicit long-range electrostatics. PET-MAD's energies favour large dipoles more than r²SCAN's do, so it probably exaggerates differences between layers. The slab's free faces can set its gap. The melt's height is fixed by an assumed volume for each oxide, which the added thickness mostly repeats.", "note": "This is one small glass. Its step scatters from glass to glass by 0.6 to 1.2 V, depending on the layer, so only the mean of many is a prediction. A state's shares are as our DFT code divides it among the atoms, and another division would give other shares.", "caution": "Some of these results are doubtful; see the notes after them.", "zero_of_the_shifts": "The blank only adds HfO₂ to HfO₂, which should shift nothing, yet its vacuum step lies 0.26 ± 0.05 V from that of the stack with no layer, for an unknown cause. So the zero of these shifts is unsure by about that much, and those from the blank were mostly more negative than the measured ones.", "threshold_shift_of_all_cells_V": {"mean": -0.665, "standard_error": 0.074, "cells": 126, "mean_from_the_stack_with_no_layer": -0.4}, "r2SCAN": {"vacuum_step_hafnia_less_silica_eV": -0.952, "slab_gap_eV": 4.011, "highest_filled_state_shares": {"O": 0.95, "Si": 0.01, "Hf": 0.03, "Pr": 0.01, "La": 0.0}, "lowest_empty_state_shares": {"O": 0.39, "Si": 0.0, "Hf": 0.6, "Pr": 0.0, "La": 0.0}, "threshold_shift_V": -0.598, "largest_force_left_eV_per_angstrom": 0.118, "dopants": {"La": {"effective_coordination_number": 5.95, "oxygen_bond_angstrom": 2.451, "share_of_its_oxygens_on_Si": 0.42, "share_of_its_oxygens_on_Hf": 0.58}, "Pr": {"effective_coordination_number": 5.26, "oxygen_bond_angstrom": 2.399, "share_of_its_oxygens_on_Si": 0.42, "share_of_its_oxygens_on_Hf": 0.63}}, "Si_O_Si_bridges": 41, "oxygens_on_one_Si": 14, "O_O_bonds": 0}, "structure_from_the_learned_potentials": {"cell_angstrom": [10.5, 10.5, 30.0], "elements": "O O Si O O O O O O O Si O O O Si Si O O Si Si O O Si Si O O Si O Si Si O Si Si Si Si Si O Si Si O Si O Si O O O O O Si O O O O O O Si O O O O O O O Si O O Si O O O O O Hf O O Hf O O O O O Hf Hf Hf O Hf O O O O Hf O O O Hf O O Hf Hf O O O O O O O Hf O O O Hf Hf Hf O O O O O O O O Hf O O O Hf Hf Hf O Hf O Hf O O Hf O O O O Hf Hf Hf O O O O Pr O O Pr La Pr O O La Pr O O La O O La O O", "tags": "01011101001011010000100101111100011100000000010100001111011111011111100021121221221111222221221111221121121221112112212122112112122221121122122111111111111111111111", "positions_angstrom": [[8.918, 8.432, 8.588], [6.29, 4.498, 18.905], [9.775, 1.052, 7.354], [8.134, 10.461, 10.246], [8.933, 8.163, 11.147], [5.699, 0.469, 11.273], [4.837, 8.443, 8.186], [6.442, 6.276, 12.444], [6.283, 1.078, 8.802], [0.777, 1.049, 6.767], [10.411, 1.642, 15.738], [5.702, 6.305, 5.757], [0.494, 0.638, 11.548], [4.914, 6.523, 10.188], [7.134, 6.383, 6.63], [0.651, 0.104, 13.092], [3.78, 4.45, 5.502], [2.109, 9.531, 5.642], [1.842, 8.138, 6.483], [5.511, 2.351, 8.156], [7.665, 9.508, 13.109], [2.535, 3.349, 7.456], [4.111, 5.93, 6.153], [8.232, 3.794, 10.686], [6.579, 3.515, 7.933], [10.379, 9.127, 13.209], [0.244, 1.641, 10.245], [4.47, 4.621, 11.922], [8.875, 8.561, 12.736], [8.102, 8.871, 9.954], [4.159, 5.885, 7.777], [8.142, 3.76, 7.655], [2.794, 3.078, 9.025], [3.834, 4.293, 15.905], [2.881, 4.409, 11.614], [7.886, 5.693, 13.074], [8.94, 2.442, 7.055], [2.239, 0.499, 6.34], [9.228, 8.556, 6.997], [8.087, 7.658, 6.228], [5.133, 6.892, 8.62], [8.111, 5.044, 6.63], [3.501, 2.99, 6.192], [4.367, 2.756, 9.225], [4.866, 2.257, 6.682], [9.947, 2.903, 10.934], [2.849, 6.98, 5.834], [6.746, 4.61, 10.546], [3.508, 9.333, 8.515], [3.264, 0.193, 7.621], [6.653, 6.576, 8.172], [2.259, 8.384, 8.052], [6.457, 8.658, 10.214], [1.98, 5.537, 12.321], [2.45, 3.0, 12.334], [5.161, 9.42, 10.95], [0.204, 7.961, 6.54], [2.585, 4.365, 10.008], [7.468, 2.354, 10.99], [4.624, 8.836, 12.321], [1.454, 1.641, 16.318], [10.414, 1.217, 14.111], [8.663, 4.085, 9.166], [6.929, 1.016, 10.319], [3.796, 9.685, 10.056], [8.764, 4.812, 11.949], [5.642, 5.497, 11.225], [1.716, 1.996, 9.608], [2.422, 4.993, 15.461], [9.102, 10.183, 6.745], [2.8, 1.732, 5.409], [9.939, 0.973, 8.974], [10.33, 7.913, 24.164], [2.973, 1.164, 18.579], [10.223, 9.578, 18.913], [6.829, 2.665, 24.166], [5.214, 5.354, 20.972], [1.582, 3.958, 24.538], [3.329, 1.19, 22.777], [3.692, 3.684, 17.464], [10.328, 9.164, 22.58], [3.33, 2.664, 24.164], [6.77, 9.602, 20.344], [10.046, 8.517, 20.542], [8.661, 10.333, 20.915], [0.2, 5.204, 16.211], [8.58, 1.519, 24.591], [3.329, 6.441, 22.779], [6.831, 6.44, 22.778], [8.578, 9.208, 24.538], [8.58, 5.328, 23.066], [5.07, 2.662, 20.419], [10.33, 6.442, 22.775], [1.578, 1.517, 24.589], [3.392, 1.512, 20.464], [6.956, 2.002, 16.824], [8.142, 5.126, 20.861], [9.175, 0.822, 18.782], [3.33, 7.914, 24.166], [5.079, 1.518, 24.59], [2.569, 3.326, 19.959], [4.886, 9.931, 17.646], [10.329, 1.191, 22.778], [5.023, 5.416, 16.049], [4.893, 0.002, 20.886], [5.08, 6.768, 24.59], [1.492, 6.793, 18.61], [6.829, 9.163, 22.582], [10.329, 3.915, 22.584], [7.439, 10.044, 18.496], [6.786, 6.419, 20.09], [6.388, 0.154, 16.63], [6.831, 7.913, 24.165], [1.591, 7.703, 20.646], [0.182, 5.718, 14.288], [5.075, 3.958, 24.539], [8.576, 3.96, 24.54], [7.079, 8.833, 16.026], [6.83, 1.191, 22.779], [3.692, 8.11, 15.425], [8.582, 6.767, 24.591], [5.079, 0.077, 23.066], [8.034, 7.957, 20.506], [7.983, 2.076, 19.756], [3.329, 3.914, 22.581], [4.243, 4.373, 19.406], [6.965, 3.44, 20.542], [1.578, 0.078, 23.063], [5.305, 8.067, 20.13], [5.079, 5.328, 23.066], [5.079, 9.208, 24.539], [8.578, 0.079, 23.065], [6.829, 3.913, 22.582], [0.846, 7.177, 16.695], [3.241, 8.812, 20.429], [1.578, 9.208, 24.536], [2.058, 10.468, 20.895], [0.135, 2.105, 18.876], [3.33, 9.162, 22.581], [10.33, 2.664, 24.166], [1.751, 2.791, 18.109], [1.579, 5.328, 23.066], [1.578, 6.768, 24.591], [5.091, 0.172, 15.019], [8.921, 5.706, 16.745], [2.726, 8.566, 18.454], [2.937, 10.194, 16.56], [6.937, 6.926, 18.186], [1.137, 4.788, 17.997], [7.116, 4.197, 16.48], [4.829, 7.475, 17.442], [5.92, 8.33, 14.099], [7.636, 4.722, 14.279], [4.234, 3.065, 14.927], [8.859, 7.967, 17.328], [2.035, 7.072, 14.135], [2.156, 10.472, 13.659], [3.425, 6.114, 18.939], [4.104, 1.466, 13.339], [10.076, 3.247, 15.649], [10.104, 6.974, 19.231], [0.278, 3.787, 13.098], [8.582, 7.12, 13.492], [9.473, 0.701, 16.654]]}, "structure_after_r2SCAN": {"cell_angstrom": [10.5, 10.5, 30.0], "elements": "O O Si O O O O O O O Si O O O Si Si O O Si Si O O Si Si O O Si O Si Si O Si Si Si Si Si O Si Si O Si O Si O O O O O Si O O O O O O Si O O O O O O O Si O O Si O O O O O Hf O O Hf O O O O O Hf Hf Hf O Hf O O O O Hf O O O Hf O O Hf Hf O O O O O O O Hf O O O Hf Hf Hf O O O O O O O O Hf O O O Hf Hf Hf O Hf O Hf O O Hf O O O O Hf Hf Hf O O O O Pr O O Pr La Pr O O La Pr O O La O O La O O", "tags": "01011101001011010000100101111100011100000000010100001111011111011111100021121221221111222221221111221121121221112112212122112112122221121122122111111111111111111111", "positions_angstrom": [[8.918, 8.432, 8.588], [6.164, 4.013, 18.775], [9.775, 1.052, 7.354], [8.144, 10.415, 10.254], [8.843, 8.04, 11.136], [5.723, 0.487, 11.245], [4.837, 8.443, 8.186], [6.441, 6.223, 12.41], [6.283, 1.078, 8.802], [0.777, 1.049, 6.767], [10.298, 1.268, 15.652], [5.702, 6.305, 5.757], [0.526, 0.494, 11.481], [4.901, 6.522, 10.182], [7.134, 6.383, 6.63], [0.609, -0.11, 13.006], [3.78, 4.45, 5.502], [2.109, 9.531, 5.642], [1.842, 8.138, 6.483], [5.511, 2.351, 8.156], [7.573, 9.331, 13.146], [2.535, 3.349, 7.456], [4.111, 5.93, 6.153], [8.159, 3.8, 10.659], [6.579, 3.515, 7.933], [10.322, 8.932, 13.131], [0.306, 1.575, 10.224], [4.423, 4.634, 11.925], [8.782, 8.405, 12.736], [8.081, 8.829, 9.954], [4.159, 5.885, 7.777], [8.142, 3.76, 7.655], [2.794, 3.078, 9.025], [3.686, 3.937, 15.821], [2.854, 4.313, 11.625], [7.85, 5.557, 13.092], [8.94, 2.442, 7.055], [2.239, 0.499, 6.34], [9.228, 8.556, 6.997], [8.087, 7.658, 6.228], [5.133, 6.892, 8.62], [8.111, 5.044, 6.63], [3.501, 2.99, 6.192], [4.367, 2.756, 9.225], [4.866, 2.257, 6.682], [10.041, 2.841, 10.894], [2.849, 6.98, 5.834], [6.668, 4.554, 10.5], [3.508, 9.333, 8.515], [3.264, 0.193, 7.621], [6.653, 6.576, 8.172], [2.259, 8.384, 8.052], [6.426, 8.655, 10.193], [1.906, 5.378, 12.36], [2.502, 2.852, 12.264], [5.166, 9.449, 10.93], [0.204, 7.961, 6.54], [2.558, 4.345, 10.012], [7.533, 2.321, 10.966], [4.581, 8.974, 12.315], [1.334, 1.263, 16.245], [10.327, 0.966, 14.004], [8.663, 4.085, 9.166], [6.963, 0.997, 10.3], [3.795, 9.702, 10.044], [8.714, 4.706, 11.945], [5.598, 5.466, 11.208], [1.771, 1.924, 9.571], [2.277, 4.615, 15.336], [9.102, 10.183, 6.745], [2.8, 1.732, 5.409], [9.939, 0.973, 8.974], [10.218, 7.375, 24.04], [2.766, 0.759, 18.53], [10.104, 9.209, 18.771], [6.717, 2.128, 24.043], [5.109, 4.878, 20.852], [1.47, 3.421, 24.414], [3.218, 0.652, 22.653], [3.504, 3.265, 17.351], [10.216, 8.627, 22.457], [3.218, 2.126, 24.041], [6.674, 9.187, 20.22], [9.944, 8.109, 20.391], [8.578, 9.824, 20.821], [0.025, 4.779, 16.157], [8.468, 0.982, 24.467], [3.218, 5.903, 22.655], [6.719, 5.902, 22.654], [8.466, 8.671, 24.415], [8.468, 4.79, 22.942], [4.919, 2.221, 20.286], [10.218, 5.905, 22.651], [1.466, 0.98, 24.465], [3.253, 1.104, 20.402], [7.01, 1.606, 16.869], [8.024, 4.624, 20.734], [9.016, 0.419, 18.606], [3.218, 7.376, 24.042], [4.967, 0.98, 24.466], [2.427, 2.924, 19.876], [4.809, 9.66, 17.659], [10.217, 0.654, 22.654], [4.871, 5.046, 16.049], [4.761, -0.456, 20.769], [4.968, 6.23, 24.467], [1.405, 6.416, 18.471], [6.717, 8.626, 22.458], [10.217, 3.377, 22.46], [7.365, 9.552, 18.362], [6.688, 5.956, 19.982], [6.292, -0.194, 16.585], [6.719, 7.375, 24.042], [1.498, 7.281, 20.476], [-0.043, 5.322, 14.254], [4.963, 3.421, 24.415], [8.464, 3.422, 24.417], [6.828, 8.412, 15.996], [6.718, 0.653, 22.655], [3.596, 7.791, 15.304], [8.47, 6.23, 24.467], [4.968, -0.46, 22.942], [7.932, 7.51, 20.327], [7.711, 1.432, 19.749], [3.217, 3.376, 22.457], [4.112, 3.951, 19.265], [6.82, 2.947, 20.405], [1.466, -0.459, 22.939], [5.226, 7.64, 19.989], [4.967, 4.791, 22.942], [4.967, 8.67, 24.415], [8.466, -0.459, 22.942], [6.717, 3.375, 22.459], [0.722, 6.788, 16.545], [3.156, 8.387, 20.284], [1.466, 8.671, 24.413], [1.93, 10.0, 20.793], [-0.132, 1.808, 18.723], [3.218, 8.625, 22.458], [10.218, 2.126, 24.043], [1.574, 2.398, 18.06], [1.467, 4.791, 22.942], [1.466, 6.23, 24.467], [4.958, -0.135, 15.022], [8.772, 5.269, 16.724], [2.641, 8.18, 18.292], [2.888, 9.883, 16.481], [6.81, 6.418, 18.068], [1.037, 4.411, 17.904], [6.949, 3.853, 16.403], [4.76, 7.14, 17.346], [5.739, 8.075, 14.022], [7.446, 4.579, 14.24], [4.206, 2.756, 14.846], [8.7, 7.557, 17.231], [1.781, 6.785, 14.201], [2.086, 10.231, 13.616], [3.336, 5.722, 18.842], [4.04, 1.157, 13.263], [9.929, 2.861, 15.632], [10.008, 6.583, 19.072], [0.273, 3.478, 13.055], [8.572, 6.965, 13.515], [9.379, 0.241, 16.488]]}, "notes_on_the_results": {"known_limit": "Where our DFT code holds a lanthanide's 4f shell in the core, it uses pslibrary's PAW files with an added f projector. That projector was set by agreement with VASP, so a repeat in VASP isn't wholly independent. "}, "run_times": ["melt and quench of 2 cells with the learned potential PET-MAD, 64 runs (164 atoms): 2,612 to 6,873 s each on 4 vCPUs (AMD EPYC, Intel Xeon).", "r²SCAN relaxation in our DFT code, 126 runs (164 atoms): 172 to 1,145 s each on 16 vCPUs (AMD EPYC, Intel Xeon).", "HSE06 single point in our DFT code, 4 runs (164 atoms): 485 to 807 s each on 16 vCPUs (AMD EPYC, Intel Xeon)."]}